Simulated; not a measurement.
{"formula": "K3MnCl6", "space_group": "P2_1/c", "property": "relaxed structure and formation energy", "method": {"name": "r²SCAN+U+rVV10 (U = 1.7 eV on Mn)", "program": "dft", "known_error": "On oxides and halides with a U in our tests, it missed measured formation enthalpies by 0.03 eV per atom and volumes by 2% on average. Its competing phases and elements may have used any of our builds. Put on one zero, their energies agreed within 0.13 meV per atom in nine of ten, but about one magnetic run in fifty ended in another state."}, "notes": ["A learned potential took the relaxation's first steps, and DFT finished it. No distortion of lower symmetry was looked for, except any that an order of spins or orbitals brings, so the crystal may be unstable against one.", "The hull is built from a list of measured and predicted phases of these elements, in the same method. Most of those were relaxed by a learned potential and then loosely by DFT, which in a few left the potential's cell as it was.", "The energies of the metals with a U, and of O₂, F₂ and Cl₂, each have a shift that is fitted to measured formation enthalpies.", "A label such as K1 counts that element's sites, in the structure's order.", "The formation energy is relative to bcc K, Mn's fitted energy and Cl₂'s fitted energy.", "In our tests on five chlorides and bromides, the gap in r²SCAN with a U was up to 1.5 eV too narrow.", "r²SCAN+U+rVV10 can choose the wrong magnetic order, or give one to a crystal that really has none."], "caution": "Some of these results are doubtful; see the notes after them.", "values": {"formation_energy_eV_per_atom": -1.86, "energy_above_hull_meV_per_atom": 31, "band_gap_eV": 0.7, "gap_is_direct": false, "least_direct_gap_eV": 0.74, "density_g_per_cm3": 2.33, "volume_Å3_per_atom": 27.43, "magnetic_order": "ferromagnetic", "kind_of_order_is_decided_in_this_method": false, "net_moment_μB_per_formula_unit": 4.0, "dimensions_of_bonding": 3, "is_polar": false, "nearest_neighbours_Å": {"Mn–Cl": 2.31, "K–Cl": 2.97}, "neighbours": {"K1": "6 Cl (2 at 2.97, 2 at 3.01 and 2 at 3.12 Å) [KCl₆ octahedron, angles 85 to 95°]", "K2": "8 Cl at 3.09 to 3.65 Å [1 more Cl at 4.16 Å]", "Mn": "6 Cl (2 at 2.31, 2 at 2.34 and 2 at 2.58 Å) [MnCl₆ octahedron, uneven bonds]", "Cl1": "1 Mn at 2.34 Å and 4 K at 3.12 to 3.49 Å", "Cl2": "1 Mn at 2.58 Å and 4 K (3 at 2.97 to 3.23 and 1 at 3.65 Å)", "Cl3": "1 Mn at 2.31 Å and 3 K (1 at 3.01, 1 at 3.11 and 1 at 3.13 Å)"}, "lowest_mixture_of_other_formulas": [{"formula": "K4MnCl6", "space_group": "R-3c", "share_of_atoms": 0.55, "formation_energy_eV_per_atom": -2.097, "structure_is_by_analogy": true}, {"formula": "K2MnCl6", "space_group": "Fm-3m", "share_of_atoms": 0.45, "formation_energy_eV_per_atom": -1.639, "structure_is_from": "the Materials Project"}], "energy_above_that_mixture_meV_per_atom": 31}, "structure": {"cell": {"a": 6.978, "b": 7.792, "c": 12.128, "beta": 123.69}, "sites": [["K", "2a", 0, 0, 0], ["K", "4e", 0.2171, 0.0861, 0.7527], ["Mn", "2d", 0.5, 0, 0.5], ["Cl", "4e", 0.1779, 0.1562, 0.4565], ["Cl", "4e", 0.2696, 0.7173, 0.4321], ["Cl", "4e", 0.3959, 0.0402, 0.2844]], "relaxed_in": "r²SCAN+U+rVV10 (U = 1.7 eV on Mn)", "before_relaxation": {"source": "a calculated one from the Alexandria database", "space_group": "P2_1/c", "cell": {"a": 7.242, "b": 7.889, "c": 12.548, "beta": 124.47}, "sites": [["K", "2a", 0, 0, 0], ["K", "4e", 0.2197, 0.0767, 0.7513], ["Mn", "2d", 0.5, 0, 0.5], ["Cl", "4e", 0.196, 0.1598, 0.4568], ["Cl", "4e", 0.2553, 0.7213, 0.4281], ["Cl", "4e", 0.3997, 0.0415, 0.291]]}}, "notes_on_the_results": {"notes": ["The lowest orders that were compared lie within 1 meV per magnetic atom of each other, so in this method the crystal would order only below about 10 K, if at all, unless other pairs of spins couple more strongly.", "Another structure of this formula, one built by analogy with a form of K₃ScCl₆, in space group P2_1/c too but with its atoms arranged differently, lies 29 meV per atom below the crystal. That structure has a formation energy of −1.889 eV per atom and 26.1 Å³ per atom, and is listed with 40 atoms in its primitive cell. On its own mesh of k-points, that structure's gap is 0.5 eV in r²SCAN+U+rVV10 (a full calculation may find another magnetic order, and a gap that differs by about 1 eV).", "The magnetic order is undecided, since the lowest states are too close to rank with confidence.", "The gap depends on the order: in r²SCAN+U+rVV10 and on the same k-points, another state, with opposed spins and no net moment, has a gap that is 0.08 eV wider.", "Occupations of the d shells' natural orbitals, out of 1 for each spin, with U = 1.7 eV on Mn: Mn, majority 1.00 × 3, 0.99, 0.59 and minority 0.24, 0.15, 0.06, 0.05 × 2.", "The electrons with a U may settle in several states, and this is the lowest that a search found in this cell.", "The band gap is indirect, from the zone-boundary point k = (0.5, 0, 0) to Γ. Both edges of the gap belong to the majority spin. The least direct gap within one spin lies at a point near k = (0.23, 0.17, −0.19). Here k is in the reciprocal axes of the conventional cell."]}, "run_times": {"relaxation_and_ground_state": ["The learned potential PET-OMat, first guess at the structure, which DFT may not use (20 atoms): 8 s on 4 vCPUs (AMD EPYC).", "r²SCAN+U+rVV10 single point, 15 runs (spin-polarised): from 11 s (20 atoms, 24 k-points) to 33 s (40 atoms, 36 k-points) on 16 vCPUs, summing to 4.8 min.", "r²SCAN+U+rVV10 single point, 2 runs (20 atoms, 12 k-points, spin-polarised, light settings): 14 to 18 s each on 4 vCPUs (AMD EPYC).", "r²SCAN+U+rVV10 search for the lowest filling of the orbitals, 2 runs (20 atoms, spin-polarised, light settings): 31 s (6 k-points) and 35 s (4 k-points) on 4 vCPUs (AMD EPYC).", "r²SCAN+U+rVV10 relaxation (20 atoms, 36 k-points, spin-polarised, 6 steps): 21 s on 16 vCPUs (AMD EPYC).", "r²SCAN+U+rVV10 single point with band energies, 3 runs (20 atoms, 72 k-points, spin-polarised): from 22 s (bands at 15 k-points) to 45 s (bands at 96 k-points) on 16 vCPUs (AMD EPYC), summing to 96 s.", "Together these used 1.9 vCPU-hours."]}}